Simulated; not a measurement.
{"formula": "Li2In2SiSe6", "space_group": "Cc", "property": "an insulator's optical gap, which is its quasiparticle gap less the exciton's binding", "method": {"name": "G₀W₀ with the Wannier–Mott model, starting from the crystal as relaxed in r²SCAN+rVV10", "program": "dft", "as_run": ["Optical gap by G₀W₀, with the Wannier–Mott model in place of the Bethe–Salpeter equation, in the DFT code, from r²SCAN's states on its structure from r²SCAN+rVV10. Spin–orbit coupling, phonons and the ions' screening are left out."], "by_quantity": ["optical gap: G₀W₀ and the Wannier–Mott model, for the lowest exciton, which may be dark or indirect; with the binding by the Wannier–Mott model"], "in_general": "The lowest singlet exciton's binding energy is taken off G₀W₀'s gap from r²SCAN, which copper can make 1 eV too low. Spin–orbit coupling, phonons and the ions' screening are left out. The result missed 45 measured optical gaps above 3 eV by 0.4 eV on average, against HSE06's 0.8. It was 0.3 eV too high in d⁰ and f⁰ oxides under 5 eV, probably partly because our basis is incomplete, and averaged 0.3 too low above 5 eV. The DFT code calculates the quasiparticle levels and solves the equation. Our own scripts extrapolate both in k-points and basis, subtract the binding from the gap, and use the Wannier–Mott formula for an exciton that is too wide.", "caveats": ["Those differ slightly, which adds to the error of any difference between the runs, and can by itself fail a check.", "No parameter was fitted to measurement, but r²SCAN is G₀W₀'s usual start here because it came nearest to measured gaps in tests, which may have included this crystal."]}, "notes": ["Optical gap by G₀W₀, with the Wannier–Mott model in place of the Bethe–Salpeter equation, in the DFT code, from r²SCAN's states on its structure from r²SCAN+rVV10. Spin–orbit coupling, phonons and the ions' screening are left out."], "caution": "Some of these results are doubtful; see the notes after them.", "structure": {"cell": {"a": 12.67, "b": 7.368, "c": 12.614, "beta": 109.92}, "sites": [["Li", "4a", 0, 0.1016, 0], ["Li", "4a", 0.2102, 0.3007, 0.6654], ["In", "4a", 0.0222, 0.4035, 0.3127], ["In", "4a", 0.3441, 0.0674, 0.0095], ["Si", "4a", 0.2749, 0.2328, 0.2516], ["Se", "4a", 0.0178, 0.2544, 0.4978], ["Se", "4a", 0.1979, 0.2638, 0.0627], ["Se", "4a", 0.2044, 0.0191, 0.8029], ["Se", "4a", 0.2305, 0.4795, 0.335], ["Se", "4a", 0.3959, 0.2364, 0.6222], ["Se", "4a", 0.4635, 0.2485, 0.3021]], "relaxed_in": "r²SCAN+rVV10", "starting_structure": "a measured one from the Crystallography Open Database"}, "values": {"optical_gap_by_G₀W₀_and_the_Wannier–Mott_model_in_eV": "2.91 (with the binding by the Wannier–Mott model)", "energy_of_the_lowest_direct_exciton_by_G₀W₀_and_the_Wannier–Mott_model_in_eV": 2.91, "excess_of_the_least_direct_gap_over_the_band_gap_by_G₀W₀_before_the_exciton_in_eV": 0, "binding_energy_of_the_exciton_that_the_optical_gap_counts_in_eV": "0.1 (by the Wannier–Mott model)", "band_gap_by_G₀W₀_before_the_exciton_in_eV": 3.01, "is_found_to_have_a_dark_or_weak_lowest_exciton_with_no_bright_line_within_0.4_eV_(counted_as_no_if_its_brightness_isn't_calculated)": false}, "notes_on_the_results": {"notes": ["Band gap by G₀W₀: 3.01 eV, direct, at Γ.", "The exciton is too wide for the equation's k-meshes, so its binding there isn't settled. The Wannier–Mott model stands in, with r²SCAN's masses and an electronic permittivity of 5.66 by perturbation theory. It gives a binding energy of 0.10 eV. The exciton's brightness isn't calculated.", "Optical gap: 2.91 eV, with a numerical error of about 0.08 eV.", "Spin–orbit coupling narrows r²SCAN's gap by 0.04 eV, which isn't included."], "on_the_method": {"caveats": ["The exciton is too wide for the equation's k-meshes, so its binding there isn't settled. The Wannier–Mott model stands in, with r²SCAN's masses and an electronic permittivity of 5.66 by perturbation theory. It gives a binding energy of 0.10 eV."], "uncertainty_of_the_calculation": {"optical gap": "0.08 eV"}}}, "run_times": {"this_calculation": ["G₀W₀@r²SCAN quasiparticle energies with their ground state (22 atoms, 4 k-points, 1,389 bands, 100 eV screening cutoff): 14 s on 16 vCPUs (AMD EPYC).", "G₀W₀@r²SCAN quasiparticle energies with their ground state (22 atoms, 15 k-points, 1,389 bands, 100 eV screening cutoff): 2.8 min on 60 vCPUs (Intel Xeon).", "G₀W₀@r²SCAN quasiparticle energies with their ground state (22 atoms, 3 k-points, 1,389 bands, 100 eV screening cutoff): 65 s on 4 vCPUs (AMD EPYC).", "G₀W₀@r²SCAN quasiparticle energies with their ground state, 2 runs (22 atoms, 3 k-points): 3.8 min (1,500 bands, 105 eV screening cutoff) and 26 min (2,812 bands, 165 eV screening cutoff) on 16 vCPUs.", "G₀W₀@r²SCAN quasiparticle energies with their ground state (22 atoms, 3 k-points, 5,418 bands, 260 eV screening cutoff): 99 min on 60 vCPUs (Intel Xeon).", "r²SCAN+rVV10 single point with band energies (22 atoms, 24 k-points, bands at 6 k-points): 17 s on 16 vCPUs (AMD EPYC).", "r²SCAN single point (22 atoms, 24 k-points): 23 s on 4 vCPUs (AMD EPYC).", "r²SCAN single point (22 atoms, 75 k-points): 15 s on 16 vCPUs (AMD EPYC).", "r²SCAN single point with band energies, 3 runs (22 atoms): from 27 s (75 k-points, bands at 53 k-points) to 47 s (75 k-points, bands at 9 k-points) on 16 vCPUs, summing to 1.8 min.", "r²SCAN single point with band energies, 2 runs (22 atoms, 24 k-points): 18 s (bands at 1 k-point) and 22 s (bands at 5 k-points) on 4 vCPUs (AMD EPYC).", "r²SCAN DFPT permittivity and Born charges with their ground state (22 atoms, 50 k-points, 256-point k-mesh for the field's response in a reduced basis): 24 min on 16 vCPUs (Intel Xeon).", "BSE@r²SCAN singlet and triplet excitons with their ground state and RPA screening, 3 runs (22 atoms, 12 valence and 5 conduction bands, 445 empty bands in the screening, 50 eV screening cutoff): from 4.0 min (18 k-points) to 5.3 min (32 k-points) on 16 vCPUs, summing to 13 min.", "r²SCAN+SOC single point with band energies (22 atoms, 24 k-points, with a search for the band edges over many further k-points): 43 s on 16 vCPUs (AMD EPYC).", "Together these used 121 vCPU-hours."]}}